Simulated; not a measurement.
{"formula": "La7Mg", "space_group": "Fm-3m", "property": "Bader charges", "method": {"name": "r²SCAN, with Bader's analysis of the density", "program": "our DFT code", "known_error": "In our tests on over 100 crystals, our DFT code's and VASP's mean charges of an element differed by 0.01 e in the median, and by about 0.3 e at most, in perchlorates, where our DFT code's match a calculation with all the electrons."}, "notes": ["Sites are numbered by element in the order of the structure's list, and are given only where an element's atoms differ by 0.05 e or more.", "A Bader charge is not an oxidation state: in a salt it's usually smaller, and in an alloy it also counts how the atoms share the space.", "Our own script averages the atoms' charges, and gives any maximum of the density on a bond between two like atoms of a non-metal or metalloid to those atoms.", "Electrons between the atoms, as in an electride, count as an atom's unless the density has a maximum there."], "values": {"mean_charges_e": {"La": 0.08, "Mg": -0.56}, "charges_of_unlike_sites_e": {"La1": -0.19, "La2": 0.13}, "mean_basin_volumes_Å3": {"La": 35.5, "Mg": 31.3}}, "structure": {"cell": {"a": 10.384}, "sites": [["La", "4a", 0, 0, 0], ["La", "24d", 0, 0.25, 0.25], ["Mg", "4b", 0.5, 0.5, 0.5]], "relaxed_in": "r²SCAN", "starting_structure": "a calculated one from the Alexandria database"}, "ground_state": {"method": "r²SCAN", "program": "our DFT code", "energy_above_hull_meV_per_atom": 16, "magnetic_order": "none"}, "run_times": {"this_property": ["Our DFT code, r²SCAN single point with Bader charges (8 atoms, 7×7×7 k-mesh): 14 s on 4 vCPUs (AMD EPYC)."]}}